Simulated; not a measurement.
{"formula": "Sr2GaGeN", "space_group": "P2_1/m", "property": "point defect", "of": {"defect": "La on Sr's site", "site": ["Sr", "2e", 0.2016, 0.25, 0.9661]}, "method": {"name": "HSE06 supercell at one k-point, with the atoms held where r²SCAN left them after a search in PBEsol, and corrected for its size", "program": "VASP 6.6.1, with our DFT code for the band gap and the permittivities, and pydefect 0.10.1 for the correction", "known_error": "Twenty donors' levels were 0.13 eV from measured ones on average, but the eight deeper than 0.1 eV were 0.3 off and the worst 1.2."}, "notes": ["Charges from +1 to −1 were calculated, in a supercell of 50 atoms whose images lie 10.1 Å apart. There, at one mean-value k-point, away from Γ, VASP relaxed eleven defect structures with PBEsol, and then, with r²SCAN, the best at each charge that the defect held. A relaxation stops, often at its first step in the second functional, once it is predicted to gain under 4 meV more in the first or 8 meV in the second, and that gain is counted. One that runs out of steps may have up to 50 meV left. The size correction (after Kumagai and Oba) uses a static permittivity of 15 to 29 by axis. Of two sites it is on the one that is lowest at a charge of +1, by 0.33 eV in PBEsol. Its other charges were started only there, and on another site its levels may differ.", "Only the nearest neighbours are listed, so longer bonds may be left out.", "A shallow level's depth isn't the hybrid's own, since the model takes its mass and permittivity from the study in r²SCAN."], "caution": "Some of these results are doubtful; see the notes after them.", "values": {"host_band_gap_eV": 0.5, "stable_charges": [1, 0], "transition_levels": [{"charges": "+1/0", "above_valence_band_eV": 0.47, "below_conduction_band_eV": 0.02, "kind": "shallow donor"}]}, "structure": {"cell": {"a": 6.915, "b": 4.065, "c": 8.772, "beta": 108.63}, "sites": [["Sr", "2e", 0.1871, 0.25, 0.3776], ["Sr", "2e", 0.2016, 0.25, 0.9661], ["Ga", "2e", 0.5351, 0.25, 0.7533], ["Ge", "2e", 0.6747, 0.25, 0.2987], ["N", "2e", 0.8224, 0.25, 0.8293]], "relaxed_in": "r²SCAN", "starting_structure": "a calculated one from the Materials Project"}, "ground_state": {"method": "r²SCAN", "program": "our DFT code", "energy_above_hull_meV_per_atom": 0, "magnetic_order": "none"}, "notes_on_the_results": {"notes": ["VASP then ran HSE06 on two of the defect's structures and on the perfect cell, with the atoms held. Those are the states that were stable in r²SCAN or might become so, with any other spin that lay lowest in PBEsol but that neither of the two could hold, and the hybrid hasn't tested any other charge. The valence-band top is the perfect cell's highest level, moved by r²SCAN's step from its k-point to the true top, and the gap of 0.5 eV is HSE06's by our DFT code.", "As the Fermi level rises through the gap, the defect's charge goes from +1 to 0. (+1/0) is shallow: no deeper state of its electron was found, and a hydrogen-like model with a calculated band mass of 0.74 free-electron masses binds it by roughly 0.024 eV. No negative state was found to be stable in the gap.", "Counting from the valence-band top, the study from r²SCAN's energies, in the same gap, has (+1/0) shallow, about 0.024 eV from the conduction-band bottom by a hydrogen-like model.", "At a charge of +1, it has 3 N at 2.36 to 2.52 Å and 2 Ge at 3.42 Å, where Sr had 3 N at 2.51 to 2.75 Å and 2 Ge at 3.39 Å.", "In HSE06 some of the charge is in a band at a charge of 0, so that state is left out.", "Where La has a partly filled d or f shell, its levels are less sure, since its structures and spins come from semilocal functionals, and a hybrid too can misplace such a shell. At a charge of −1 the extra electrons spread widely from each of the search's usual starting structures that settled in PBEsol, whose conduction band lies too low. So four distorted starting structures were relaxed again at a k-point where that band lies 0.33 eV higher. None gave a settled structure with those electrons localised in the gap. A DX centre isn't ruled out.", "These further numbers aren't settled. A state at a charge of 0 isn't counted, since some of the charge is in a band. If it is counted, then by HSE06's own states, at +1 and 0, (+1/0) lies 0.02 eV inside the conduction band. The energy of so spread an electron depends on the cell. At its one k-point, the perfect crystal's lowest empty level lies 0.26 eV above the conduction-band bottom, and the electron gains up to 0.11 eV by exchange with itself.", "The remaining notes are on the crystal's structure and ground state.", "In r²SCAN, a gap as narrow as this crystal's is often half the real one, or less."]}, "run_times": {"this_property": ["Our DFT code, r²SCAN single point (10 atoms, 36 k-points): 8 s on 4 vCPUs (AMD EPYC).", "Our DFT code, HSE06 single point with band energies (10 atoms, 72 k-points, bands at 3 k-points): 1.8 min on 16 vCPUs (AMD EPYC).", "Our DFT code, r²SCAN single point with band energies (10 atoms, 96 k-points, bands at 4 k-points): 13 s on 4 vCPUs (AMD EPYC).", "Our DFT code, r²SCAN DFPT Γ-point phonons, permittivity and Born charges with their ground state (10 atoms, 96 k-points, 672-point k-mesh for the density and further k-points of its own for the field's response): 3.1 min on 16 vCPUs (AMD EPYC).", "pydefect, finite-size charge corrections, 11 runs: 2 to 4 s each on 4 vCPUs, summing to 29 s.", "Its runs, timed or not, include those on the perfect crystal, and the semilocal search for the defect's structures."]}}